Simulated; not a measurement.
{"formula": "Ba2P2S6", "space_group": "P2_1/c", "property": "point defect", "of": {"defect": "S vacancy", "site": ["S", "4e", 0.3136, 0.5265, 0.2508]}, "method": {"name": "DD-RSH-CAM supercell at one k-point, with the atoms held where r²SCAN+rVV10 left them after a search in PBEsol, and corrected for its size", "program": "VASP 6.6.1, with our DFT code for the band gap and the permittivities, and pydefect 0.10.1 for the correction", "known_error": "Seven anion vacancies' levels were 0.2 eV from measured ones on average."}, "notes": ["Only the nearest neighbours are listed, so longer bonds may be left out.", "The remaining notes are on the crystal's structure and ground state.", "The gap in r²SCAN+rVV10 is typically 20 to 30% too narrow, by our tests."], "caution": "Some of these results are doubtful; see the notes after them.", "structure": {"cell": {"a": 6.738, "b": 7.568, "c": 11.951, "beta": 123.17}, "sites": [["Ba", "4e", 0.2103, 0.0932, 0.2497], ["P", "4e", 0.1067, 0.6154, 0.061], ["S", "4e", 0.1369, 0.2054, 0.9622], ["S", "4e", 0.283, 0.7023, 0.9784], ["S", "4e", 0.3136, 0.5265, 0.2508]], "relaxed_in": "r²SCAN+rVV10", "starting_structure": "a measured one from the Crystallography Open Database"}, "values": {"host_band_gap_eV": 5.08, "stable_charges": null, "transition_levels": [{"charges": "+2/+1", "above_valence_band_eV": 0.73, "below_conduction_band_eV": 4.35}, {"charges": "+1/0", "above_valence_band_eV": 1.24, "below_conduction_band_eV": 3.83}, {"charges": "0/-2", "above_valence_band_eV": null, "below_conduction_band_eV": null}]}, "ground_state": {"method": "r²SCAN+rVV10", "program": "our DFT code", "energy_above_hull_meV_per_atom": 0, "magnetic_order": "none"}, "notes_on_the_results": {"notes": ["Charges from +2 to −2 were calculated, in a supercell of 60 atoms whose images lie 10.1 Å apart. There, at one mean-value k-point, away from Γ, VASP relaxed twelve defect structures with PBEsol, and then, with r²SCAN+rVV10, the best at each charge that the defect held. A relaxation stops, often at its first step in the second functional, once it is predicted to gain under 4 meV more in the first or 8 meV in the second, and that gain is counted. One that runs out of steps may have up to 50 meV left. The size correction (after Kumagai and Oba) uses a static permittivity of 8.2 to 9.1 by axis. Of three sites it is on the one that is lowest at a charge of 0, by 0.06 and 0.10 eV in PBEsol. Its other charges were started only there, and on another site its levels may differ.", "VASP then ran DD-RSH-CAM on five of the defect's structures and on the perfect cell, with the atoms held. Those are the states that were stable in r²SCAN or might become so, and the hybrid hasn't tested any other charge. The valence-band top is the perfect cell's highest level, moved by r²SCAN's step from its k-point to the true top, and the gap of 5.1 eV is DD-RSH-CAM's by our DFT code. DD-RSH-CAM's share of exact exchange falls from 100% at short range to 22% at long range, which is the inverse of the crystal's electronic permittivity, and is half way between at 0.4 Å.", "The study in r²SCAN has these doubts. At a charge of −2, but for the move of the conduction-band bottom to HSE06's, electrons are bound hardly more deeply than in the perfect crystal, if at all, and may lie on the host. So that charge isn't counted. Whether a charge more negative than 0 is stable isn't known, since that turns on an energy that this method can't give. The hybrid ran only on its structures, so a level beside a charge of −2 isn't settled here either.", "As the Fermi level rises through the gap, the defect's charge seems to go from +2 to +1, then 0, then −2. (+2/+1) lies 0.73 eV above the valence-band top and 4.35 eV below the conduction-band bottom. (+1/0) lies 1.24 eV above the valence-band top and 3.83 eV below the conduction-band bottom. (0/−2) isn't settled, and came out 4.14 eV above the valence-band top and 0.93 eV below the conduction-band bottom. It takes more than one electron at once (negative U), and there the charge −1 lies 0.39 eV higher.", "Counting from the valence-band top, the study from r²SCAN+rVV10's energies, in HSE06's gap of 4.3 eV, has (+2/+1) at 0.35 eV; (+1/0) at 0.86 eV; (0/−2) at 3.58 eV. That puts (+2/+1) 3.95 eV, (+1/0) 3.44 eV and (0/−2) 0.72 eV below HSE06's conduction-band bottom. Not all of that study's levels are settled.", "At a charge of 0, its nearest P (at first 2.02 Å away) moves about 0.25 Å inwards. At a charge of +1, with one unpaired electron and 79% of the atoms' spin on one P and two S, its nearest P (at first 2.02 Å away) moves about 0.05 Å outwards. At a charge of −2, one S atom nearby moves 1.8 Å, to lie between two empty sites, and then has 1 P at 2.21 Å. At a charge of +2, its nearest P (at first 2.02 Å away) moves about 0.55 Å outwards.", "In the study in r²SCAN, the last hole at a charge of +2 is bound hardly more deeply, if at all, than one that traps itself in the perfect crystal, which gains perhaps 0.21 eV with its self-interaction avoided. So it may belong or pass to the host, and that charge may not be stable."]}, "run_times": {"this_property": ["Our DFT code, r²SCAN DFPT permittivity and Born charges with their ground state (20 atoms, 24 k-points, further k-points of its own for the field's response): 24 s on 16 vCPUs (AMD EPYC).", "Our DFT code, RPA@r²SCAN dielectric matrix at one q-point with its ground state (20 atoms, 2 k-points, 2,128 empty bands, 100 eV screening cutoff): 2.5 min on 16 vCPUs (AMD EPYC).", "Our DFT code, DD-RSH-CAM single point (20 atoms, 12 k-points): 85 s on 16 vCPUs (AMD EPYC).", "Our DFT code, DD-RSH-CAM's screened stand-in single point with band energies (20 atoms, 12 k-points, bands at 5 k-points): 3.2 min on 16 vCPUs (AMD EPYC).", "Our DFT code, r²SCAN single point (20 atoms, 24 k-points): 14 s on 4 vCPUs (AMD EPYC).", "Our DFT code, r²SCAN single point (20 atoms, 72 k-points): 11 s on 16 vCPUs (AMD EPYC).", "Our DFT code, r²SCAN single point with band energies, 2 runs (20 atoms, 24 k-points): 9 s (bands at 31 k-points) and 14 s (bands at 52 k-points) on 16 vCPUs (AMD EPYC).", "Our DFT code, r²SCAN single point with band energies (20 atoms, 36 k-points, bands at 4 k-points): 16 s on 4 vCPUs (AMD EPYC).", "Our DFT code, HSE06 single point with band energies (20 atoms, 12 k-points, bands at 5 k-points): 3.0 min on 16 vCPUs (AMD EPYC).", "Our DFT code, r²SCAN DFPT Γ-point phonons, permittivity and Born charges with their ground state (20 atoms, 24 k-points, further k-points of its own for the field's response): 62 s on 16 vCPUs (AMD EPYC).", "pydefect, finite-size charge corrections, 16 runs: 2 to 4 s each on 4 vCPUs (AMD EPYC), summing to 40 s.", "Its runs, timed or not, include those on the perfect crystal, and the semilocal search for the defect's structures."]}}